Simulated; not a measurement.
{"step": "NiCp2* → Ni(Cp)* + (Cp)*", "abbreviations": {"Cp": "cyclopentadienyl, C5H5"}, "face": "Ni₂Al₃(10-11)", "about": "Part of a network of reactions for the thermal atomic layer deposition of Ni2Al3 on itself. The slab was cut from the crystal at rev-vdW-DF2's lattice (a = 4.023, c = 4.895 Å), and is 8.5 Å thick, with its lowest 56% of atoms held and Al outermost. In rev-vdW-DF2 it had the lowest surface energy of 27 endings of 9 low-index faces that aren't polar, each in its smallest cell, at chemical potentials midway between those of the film's equilibria with its two neighbouring solids. In rev-vdW-DF2's tests of this slab with Cl, CO and an adatom, a finer k-mesh than the energies' moved an energy of adsorption by up to 0.01 eV (0.9%), a wider cell (where the site was the same) by 0.01 eV (0.9%), and more held layers by 0.04 eV (2.9%), where the percentages are of those energies' mean size.", "method": "Plane-wave PAW DFT in our DFT code. rev-vdW-DF2 made the structures and vibrations, from starts that learned potentials proposed, and r²SCAN+rVV10, optB88-vdW and RPBE are single points on those structures. optB88-vdW is close kin to rev-vdW-DF2, so their agreement shows little, and RPBE has no dispersion, so it binds large fragments too weakly. A star marks what is adsorbed. Each fragment is alone in its cell on a clean face, where a film that grows is crowded and rough. Energies are electronic, with no zero-point energy unless they say so. The slab is Al96Ni48, with its lowest 80 atoms held, in a cell of 1.93 nm² by 30 Å, with a dipole correction. Its k-mesh is 2×2 shifted for structures and 3×3 for energies, which are extrapolated from a Gaussian smearing of 0.2 eV. Each energy had a search for lower electronic states. rev-vdW-DF2's also tested for a magnet, and the other methods have spin only where it found one. Wavenumbers are with the slab held still, so by the reduced mass the stretch of a bond to one of its atoms is too low, by up to about half where that atom is much the lighter. Reactants and products are each at their lowest found, and apart, from runs that aren't among those timed here. For a metal complex that any cycle doses, a whole silane, H2, O2, O3 and N2O, that is only among the forms in which it lands from the gas. Free molecules and solids were relaxed in rev-vdW-DF2 too, in cells and meshes of their own, and each method has one cutoff for them and the slab. Atoms count as bonded within 1.22 times the sum of their covalent radii plus 0.1 Å, and hollows of different stacking aren't told apart.", "search": "The learned potential PET-MAD began 32 scans, and refined the lowest, which it also tried at 24 other places. Another learned potential climbed from 32 copies of the lowest tops. DFT tried 2 of the lowest paths, and a lower one may exist. Moves between sites and conformers are taken to be faster than the step. One calculator jumped between all these structures, which is the likely cause of any warning on its trajectory's energy.", "known_errors": ["Against 15 barriers of small molecules on Ru, Rh, Ir and NiAl, derived from measurements (three are those of functionals that match molecular beams, one of them RPBE), the mean absolute error was 0.41 eV (46% of the mean size) in rev-vdW-DF2, 0.50 (55%) in r²SCAN+rVV10, 0.35 (39%) in optB88-vdW and 0.16 (18%) in RPBE. On average rev-vdW-DF2 put the 7 from the gas 0.56 eV (77%) too low, the 5 splittings on the surface 0.29 eV (31%) too low and the 3 recombinations 0.28 eV (22%) too high. In rev-vdW-DF2, 29 differences between them of over 0.2 eV (0.87 on average) were 58% off, and 86% had the right sign. So rev-vdW-DF2 missed our pass mark (0.2 eV and 25%, with differences under 50% off and 85% right in sign). RPBE met it. Trends between faces are barely tested. No measured case had a halogen, a precursor or a large ligand, or was on Mo or a silicide.", "In all 26 whole reactions that were checked against tabulated enthalpies (of metal halides, carbonyls and RuO₄), all four methods put the way from the gaseous precursor to the film too far uphill, by a mean 1.6 to 1.9 eV a molecule (47% to 57% of the mean size). Their spread doesn't show this error, and how it's shared among the steps is unknown.", "A random 162 steps were searched again on PET-MAD alone, about three times as hard and from another seed. In rev-vdW-DF2 its top was over 0.1 eV lower (about 14% of a typical barrier) in 24, and that much higher in 11. Only 10 of the lower ones were converged saddles that lead to the products, and those were at most 0.5 eV lower.", "As a test of the program alone, VASP made r²SCAN+rVV10 single points on the same structures for 1099 steps of smaller fragments without spin. Its barriers differed from our DFT code's by a mean 0.004 eV (0.6% of their mean size), and by at most 0.03."], "outcome": "The top is a saddle that was converged on DFT's forces, with a negative curvature along its mode. DFT relaxations from its two sides gave the structures before and after it. Those could stop at 0.05 eV/Å, so either may be a shelf and no true minimum. It's the highest point of a path of several stages, not all of which DFT followed. The saddle's mode hardly changes the reacting Ni–C distance, so it's mainly another motion, such as a turn, a slide or an approach to the slab.", "top_above_the_reactants_eV": {"r²SCAN+rVV10": 1.0, "optB88-vdW": 1.05, "RPBE": 1.35}, "top_above_the_free_molecule_eV": {"r²SCAN+rVV10": -0.6, "optB88-vdW": -0.9, "RPBE": 0.51, "signs": "differ, but only by RPBE's"}, "reaction_energy_eV": {"rev-vdW-DF2": -3.15, "r²SCAN+rVV10": -3.32, "optB88-vdW": -3.19, "RPBE": -2.71, "range": "0.61 eV, 20% of their mean size (0.17 eV without RPBE)", "signs": "agree"}, "rates": {"about": "By transition-state theory, at kT/h over the highest in free energy of the top and the two sides, with no tunnelling, diffusion or count of equivalent paths. Where two fragments meet, a constant is per site, and is to be multiplied by both coverages. The adsorbate's atoms vibrate harmonically on a rigid slab, with imaginary modes and those under 50 cm⁻¹ raised to that, which understates the entropy of what is loosely bound.", "°C": [200, 300, 400], "forward": {"rev-vdW-DF2_zero_point_change_to_the_top_eV": -0.12, "rev-vdW-DF2_prefactor_over_the_top_at_300_°C_per_s": "7.0e+12", "log10_rate_constant_per_s": {"rev-vdW-DF2": [2.4, 4.3, 5.6], "r²SCAN+rVV10": [3.4, 5.1, 6.3], "optB88-vdW": [2.8, 4.6, 5.9], "RPBE": [-0.3, 2.0, 3.7], "range": [3.7, 3.1, 2.6], "range_without_RPBE": [1.0, 0.8, 0.7]}}, "backward": {"rev-vdW-DF2_zero_point_change_to_the_top_eV": -0.1, "rev-vdW-DF2_prefactor_over_the_top_at_300_°C_per_s": "2.0e+13", "log10_rate_constant_per_s": {"rev-vdW-DF2": [-30.9, -23.2, -17.7], "r²SCAN+rVV10": [-31.8, -23.8, -18.3], "optB88-vdW": [-30.9, -23.1, -17.6], "RPBE": [-28.9, -21.5, -16.3], "range": [2.9, 2.3, 2.0], "range_without_RPBE": [0.9, 0.7, 0.7]}}, "from_the_gas": {"about": "Of an ideal gas that is trapped at every collision, and then either leaves or takes this step, on 15 sites a nm².", "collisions_per_site_and_s_at_10_Pa": [5900.0, 5300.0, 4900.0], "log10_chance_per_collision": {"rev-vdW-DF2": [0.0, 0.0, 0.0], "r²SCAN+rVV10": [0.0, -0.1, -0.4], "optB88-vdW": [0.0, 0.0, 0.0], "RPBE": [-10.0, -9.1, -8.5], "range": [10.0, 9.1, 8.5], "range_without_RPBE": [0.0, 0.1, 0.4]}}}, "in_rev-vdW-DF2": {"apart": {"NiCp2*": "C to 1 Al (×2)", "Ni(Cp)*": "Ni to 4 Al", "(Cp)*": "C to 1 Al (×3)"}, "along_the_path": {"before": {"eV_against_the_top_on_the_structures_mesh": -0.66, "parting_Ni1–C6_Å": 2.08, "bonded": "C to 1 Al (×2)"}, "top": {"eV_against_the_top_on_the_structures_mesh": 0.0, "parting_Ni1–C6_Å": 2.16, "bonded": "C to 1 Al (×3)"}, "after": {"eV_against_the_top_on_the_structures_mesh": -3.45, "parting_Ni1–C6_Å": 4.01, "bonded": "Ni to 4 Al and 1 Ni; C to 1 Al (×2)"}}, "at_the_top": {"bonds_to_the_slab_Å": {"C6–Al(s)": [2.04], "C8–Al(s)": [2.06], "C10–Al(s)": [2.17]}, "own_bonds_Å": {"Ni1–C4": 2.3, "C2–C4": 1.39, "Ni1–C6": 2.16, "C4–C6": 1.5, "Ni1–H7": 1.66, "C6–H7": 1.18, "C6–C8": 1.56, "C2–C10": 1.45, "C8–C10": 1.54, "Ni1–C12": 2.12, "Ni1–C14": 2.1, "C12–C14": 1.44, "Ni1–C16": 2.11, "C14–C16": 1.43, "Ni1–C18": 2.15, "C16–C18": 1.43, "Ni1–C20": 2.17, "C12–C20": 1.43, "C18–C20": 1.42}, "bader_charge_e": -1.79, "bader_charges_e": {"Ni1": 0.5, "C2": -0.06, "C4": -0.23, "C6": -0.63, "C8": -0.55, "C10": -0.47, "C12": -0.12, "C14": -0.13, "C16": -0.12, "C18": -0.1, "C20": -0.1}, "work_function_eV": {"clean": 3.88, "with_it": 3.82}, "moment_of_the_cell_μB": 0.92, "largest_move_of_a_slab_atom_Å": 0.38, "wavenumbers_cm-1": "87i 30 49 62 76 81 123 135 201 220 229 245 281 329 381 490 552 555 571 646 693 711 750 756 769 771 792 802 805 830 848 850 855 899 949 984 991 992 1007 1030 1033 1069 1103 1152 1231 1240 1312 1314 1316 1397 1406 1412 1481 2160 2922 2986 3000 3085 3116 3123 3132 3136 3150", "structure_Å": "Ni1 0.00 0.00 3.14; C2 2.06 2.85 2.63; H3 3.10 2.97 2.94; C4 1.45 1.63 2.42; H5 1.98 0.67 2.44; C6 0.03 1.82 1.97; H7 -0.82 1.35 2.63; C8 -0.20 3.36 2.03; H9 -0.88 3.65 2.85; C10 1.21 3.95 2.24; H11 1.29 4.90 2.80; C12 0.86 -1.52 4.34; H13 1.90 -1.83 4.30; C14 -0.20 -2.06 3.54; H15 -0.12 -2.88 2.84; C16 -1.41 -1.38 3.91; H17 -2.40 -1.57 3.50; C18 -1.09 -0.44 4.94; H19 -1.79 0.23 5.43; C20 0.31 -0.53 5.22; H21 0.86 0.05 5.95; Al(s) -0.20 1.09 0.08; Al(s) -0.93 3.91 0.18; Al(s) 1.91 4.39 0.23"}}, "notes": ["NiCp2* is taken as it lands from the gas, with no full bond from its Ni to the slab. A form with one may be much lower, and may be the one in which it lands on another face.", "Whatever has over nine atoms other than H is in a wider cell than the rest. Each energy is taken against its own cell's clean slab."], "doubts": ["Some of these results are doubtful; see the notes after them."], "notes_on_the_results": {"doubts": ["The top has a moment in r²SCAN+rVV10 that differs from rev-vdW-DF2's by over 2 μB, so that energy may include the slab's own magnetism."]}, "run_times": ["a search for a fragment's poses with the learned potential PET-MAD (165 atoms): 1,894 s on 16 vCPUs (AMD EPYC).", "a search for a step's saddles with the learned potential PET-MAD (165 atoms): 3,657 s on 16 vCPUs (Intel Xeon).", "rev-vdW-DF2 search for a saddle and its ends in our DFT code, with the learned potential PET-MAD choosing the steps (165 atoms): 8,213 s on 16 vCPUs (Intel Xeon).", "rev-vdW-DF2 relaxation of a slab in our DFT code (144 atoms): 128 s on 16 vCPUs (Intel Xeon).", "a run of our DFT code that needed more memory (144 atoms): 572 s on 16 vCPUs (Intel Xeon).", "rev-vdW-DF2 single point on a slab in our DFT code, with a search for lower electronic states, 2 runs (144 to 165 atoms): 231 to 515 s each on 32 vCPUs (AMD EPYC).", "r²SCAN+rVV10 single point on a slab in our DFT code, with a search for lower electronic states (144 atoms): 364 s on 16 vCPUs (Intel Xeon).", "optB88-vdW single point on a slab in our DFT code, with a search for lower electronic states (144 atoms): 301 s on 16 vCPUs (Intel Xeon).", "RPBE single point on a slab in our DFT code, with a search for lower electronic states (144 atoms): 268 s on 16 vCPUs (Intel Xeon).", "rev-vdW-DF2 single point on a slab in our DFT code, with a search for lower electronic states (144 atoms): 91 s on 16 vCPUs (Intel Xeon).", "searches for saddles and their ends with a learned potential, and not DFT (165 atoms): 23 s on one shared H100.", "r²SCAN+rVV10 single point on a slab in our DFT code, with a search for lower electronic states (165 atoms): 1,366 s on 32 vCPUs (Intel Xeon).", "optB88-vdW single point on a slab in our DFT code, with a search for lower electronic states (165 atoms): 236 s on 32 vCPUs (AMD EPYC).", "RPBE single point on a slab in our DFT code, with a search for lower electronic states (165 atoms): 385 s on 32 vCPUs (Intel Xeon).", "rev-vdW-DF2 force constants of an adsorbate by finite differences in our DFT code, 4 runs (165 atoms): 1,584 to 6,008 s each on 16 vCPUs (AMD EPYC, Intel Xeon)."]}